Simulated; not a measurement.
{"formula": "Ca2PtSnO6", "space_group": "P2_1/c", "property": "point defect", "of": {"defect": "interstitial O"}, "method": {"name": "HSE06 supercell at one k-point, with the atoms held where r²SCAN left them after a search in PBEsol, and corrected for its size", "program": "VASP 6.6.1, with our DFT code for the band gap and the permittivities, and pydefect 0.10.1 for the correction"}, "notes": ["Charges from 0 to −2 were calculated, in a supercell of 80 atoms whose images lie 10.9 Å apart. There, at one mean-value k-point, away from Γ, VASP relaxed nine defect structures with PBEsol, and then, with r²SCAN, the best at each charge that the defect held. A relaxation stops, often at its first step in the second functional, once it is predicted to gain under 4 meV more in the first or 8 meV in the second, and that gain is counted. One that runs out of steps may have up to 50 meV left. The size correction (after Kumagai and Oba) uses a static permittivity of 12.8 to 15.7 by axis.", "Only its likeliest places were calculated, so a lower one may have been missed. Only the nearest neighbours are listed, so longer bonds may be left out.", "In such a compound of Pt, HSE06's gap may be too wide as well as too narrow, and the levels' depths err with it.", "The remaining notes are on the crystal's structure and ground state.", "In our tests on compounds of Rh, Ir, Pd, Pt or Au with oxygen or a halogen, the gap in r²SCAN was typically 30 to 50% narrower than HSE06's, which may itself be too wide."], "caution": "Some of these results are doubtful; see the notes after them.", "values": {"host_band_gap_eV": 2.76, "stable_charges": [0], "further_charges_may_be_stable": true, "transition_levels": []}, "structure": {"cell": {"a": 5.456, "b": 5.64, "c": 9.451, "beta": 124.56}, "sites": [["Ca", "4e", 0.2319, 0.0589, 0.7487], ["Pt", "2a", 0, 0, 0], ["Sn", "2d", 0.5, 0, 0.5], ["O", "4e", 0.1398, 0.2014, 0.4462], ["O", "4e", 0.245, 0.6999, 0.4441], ["O", "4e", 0.3537, 0.0382, 0.2471]], "relaxed_in": "r²SCAN", "starting_structure": "a calculated one from the Alexandria database"}, "ground_state": {"method": "r²SCAN", "program": "our DFT code", "energy_above_hull_meV_per_atom": 37, "magnetic_order": "none"}, "notes_on_the_results": {"notes": ["VASP then ran HSE06 on three of the defect's structures and on the perfect cell, with the atoms held. Those are the states that were stable in r²SCAN or might become so, and the hybrid hasn't tested any other charge. The valence-band top is the perfect cell's highest level, moved by r²SCAN's step from its k-point to the true top, and the gap of 2.8 eV is HSE06's by our DFT code. These values leave out spin–orbit coupling, which narrows the ground state's gap by 0.09 eV.", "The defect is neutral at every Fermi level, with no level found in the gap. No positive state was found to be stable in the gap. No negative state was found to be stable in the gap (though the crossing (0/−1) lies only 0.27 eV inside the conduction band).", "Counting from the valence-band top, the study from r²SCAN's energies, in the same gap, has (0/−1) at 2.73 eV.", "At a charge of 0, it has 1 O at 1.46 Å, and one O atom has moved 0.7 Å away from it.", "At a charge of 0, HSE06 leaves a force of 1.6 eV/Å, net of any in the perfect cell, on an atom, so that state might gain up to some tenths of an eV by relaxing.", "No run was made at a positive charge, since the search stops where PBEsol shows no level of the defect's own for more holes, so such a state isn't ruled out. Not every starting structure settled in the search for a distortion that traps a hole at a charge of −2, so a lower state at a charge of −1 may have been missed."], "on_the_method": {"known_error": "This sort of defect wasn't checked systematically, but donors' levels deeper than 0.1 eV were 0.3 eV from measured ones on average, and anion vacancies' 0.5 eV."}}, "run_times": {"this_property": ["Our DFT code, r²SCAN single point (20 atoms, 36 k-points): 11 s on 4 vCPUs (AMD EPYC).", "Our DFT code, HSE06 single point with band energies (20 atoms, 40 k-points, bands at 2 k-points): 87 s on 16 vCPUs (AMD EPYC).", "Our DFT code, r²SCAN single point with band energies (20 atoms, 72 k-points, bands at 4 k-points): 14 s on 4 vCPUs (AMD EPYC).", "Our DFT code, r²SCAN DFPT Γ-point phonons, permittivity and Born charges with their ground state (20 atoms, 72 k-points, further k-points of its own for the field's response): 91 s on 16 vCPUs (AMD EPYC).", "pydefect, finite-size charge corrections, 16 runs: 2 to 3 s each on 4 vCPUs (AMD EPYC), summing to 41 s.", "Its runs, timed or not, include those on the perfect crystal, and the semilocal search for the defect's structures."]}}